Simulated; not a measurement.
{"formula": "La5Cu2Au3Al15", "space_group": "I4mm", "property": "Mössbauer parameters", "of": {"nucleus": "197Au"}, "method": {"name": "r²SCAN", "program": "dft", "known_error": "Those of linear gold(I) were 11 to 38% too small, and those of square-planar gold(III) up to 1.9 mm/s off, most of all where the measured one is near zero."}, "notes": ["Spin–orbit coupling is left out, which can move the gradients at and beside Au. In our tests it moved some heavy elements' by next to nothing, and Bi's in Bi₂Se₃ by over half.", "The line was fitted to shifts from −1.47 to +2.45 mm/s, so one outside that range may be further off."], "caution": "Some of these results are doubtful; see the notes after them.", "values": {"sites": {"Au1": {"isomer_shift_mm_per_s": null, "quadrupole_splitting_mm_per_s": -0.16}, "Au2": {"isomer_shift_mm_per_s": null, "quadrupole_splitting_mm_per_s": null}, "Au3": {"isomer_shift_mm_per_s": null, "quadrupole_splitting_mm_per_s": -0.1}}}, "structure": {"cell": {"a": 4.345, "c": 53.891}, "sites": [["La", "2a", 0, 0, 0], ["La", "2a", 0, 0, 0.1957], ["La", "2a", 0, 0, 0.3987], ["La", "2a", 0, 0, 0.5976], ["La", "2a", 0, 0, 0.7971], ["Cu", "2a", 0, 0, 0.1248], ["Cu", "2a", 0, 0, 0.5273], ["Au", "2a", 0, 0, 0.3253], ["Au", "2a", 0, 0, 0.7236], ["Au", "2a", 0, 0, 0.9269], ["Al", "2a", 0, 0, 0.0798], ["Al", "2a", 0, 0, 0.2787], ["Al", "2a", 0, 0, 0.4824], ["Al", "2a", 0, 0, 0.6769], ["Al", "2a", 0, 0, 0.8804], ["Al", "4b", 0, 0.5, 0.0491], ["Al", "4b", 0, 0.5, 0.1467], ["Al", "4b", 0, 0.5, 0.2486], ["Al", "4b", 0, 0.5, 0.3503], ["Al", "4b", 0, 0.5, 0.4518]], "relaxed_in": "r²SCAN", "starting_structure": "a calculated one from the Materials Project"}, "ground_state": {"method": "r²SCAN", "program": "dft", "energy_above_hull_meV_per_atom": 1, "magnetic_order": "none"}, "notes_on_the_results": {"notes": ["The parameters are for atoms at rest. Velocities are for the γ ray of 77.3 keV. The splitting has the sign of eQVzz, for the ground level's tabulated quadrupole moment Q of +547 mb (Stone, IAEA, INDC(NDS)-0833, 2021). A site's number counts its element's sites in the structure's order.", "At Au1 the isomer shift comes out as +5.05 mm/s.", "At Au1, a coarser mesh of k-points changes the quadrupole splitting by 0.07 mm/s.", "So its gradient, in 10²¹ V/m², isn't given as a value: Vzz = −1.48 along c (towards a neighbouring Al) and η = 0.", "At Au2 the isomer shift comes out as +5.05 mm/s.", "At Au2 the calculation gives a quadrupole splitting of +0.07 mm/s, from Vzz = +0.65 along c (towards a neighbouring Al) and η = 0 (a coarser mesh of k-points changes it by 0.09 mm/s), with Vzz in 10²¹ V/m². The mesh changes the quadrupole splitting by more than its size, so it isn't given as a value.", "At Au3 the isomer shift comes out as +5.08 mm/s.", "At Au3, a coarser mesh of k-points changes the quadrupole splitting by 0.08 mm/s.", "So its gradient, in 10²¹ V/m², isn't given as a value: Vzz = −0.94 along c (towards a neighbouring Al) and η = 0.", "By Löwdin's projections in the DFT code, Au1's d orbitals hold 9.52 electrons, and dxy + dx²−y² − (dxz + dyz)/2 − dz² is +0.01, with z along the axis of Vzz; Au2's d orbitals hold 9.52 electrons, and dxy + dx²−y² − (dxz + dyz)/2 − dz² is 0.00, with z along the axis of Vzz; Au3's d orbitals hold 9.52 electrons, and dxy + dx²−y² − (dxz + dyz)/2 − dz² is +0.01, with z along the axis of Vzz. These counts move charge from anions to cations, so they compare only between sites with like neighbours, and to about 0.03 electron. A positive imbalance makes Vzz more positive, but uneven p orbitals, which aren't counted, often outweigh it.", "The isomer shift is against a source in Pt, from the density at the nucleus by a straight line that is fitted to the measured shifts of 12 sites. It misses those by nearly a fifth of their range, so the shift isn't given as a value."]}, "run_times": {"this_property": ["r²SCAN single point with electric field gradients (25 atoms, 225 k-points): 73 s on 4 vCPUs (Intel Xeon).", "r²SCAN single point with electric field gradients on a coarser k-mesh as a check (25 atoms, 121 k-points): 56 s on 4 vCPUs (Intel Xeon).", "r²SCAN single point (25 atoms, 169 k-points): 37 s on 16 vCPUs (AMD EPYC).", "Together these used 18 vCPU-minutes."]}}